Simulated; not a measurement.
{"formula": "Zr6SnBi", "space_group": "Amm2", "property": "orbital make-up of the electronic states", "method": {"name": "r²SCAN, with Löwdin's projections of the states", "program": "our DFT code", "known_error": "In our tests on 61 crystals, our DFT code and VASP agreed within 0.05 eV on a centre and 1 point on a share nine times in ten, but another choice of orbitals often changes a share by 10 to 60% of itself, and typically moves a centre by 0.1 eV, or by 0.3 for an early metal's d and 0.7 for a metal's p."}, "notes": ["Our DFT code projects the states on free atoms' orbitals, made orthogonal by Löwdin's method, and our own script averages over energy, so counts and shares are approximate.", "A shell's centre is the mean energy of the middle 80% of its filled states, over all its element's atoms, and its marks are the means around their 10% and 90% points. Its count includes its share of the bonds, so a formally empty shell has one too.", "Energies are from the Fermi level, and states are counted down to −17 eV. A shell may have gaps between its marks, so its centre is a mean and needn't be a level. Weight in a distant band can pull a mark far out, and the centre too.", "Densities of states are of both spins, and are converged to about 5%, except beside narrow peaks and in dips. Those at the Fermi level are averaged over about 0.1 eV, so beside a steep edge they take in its tail.", "The rest of the states lies in shells that aren't named, such as most elements' outer s, or in no orbital, as between the atoms. Most metals' empty p shells aren't projected on, so their neighbours' counts and shares take in part of that weight.", "These states are calculated without spin–orbit coupling, which would split Bi 6p and Sn 5p."], "values": {"filled_shells": {"Zr 4d": {"electrons_per_atom": 3.2, "centre_eV": -1.4, "lower_mark_eV": -3.8, "upper_mark_eV": -0.3}, "Sn 5s": {"electrons_per_atom": 1.3, "centre_eV": -8.09, "lower_mark_eV": -8.3, "upper_mark_eV": -6.0}, "Sn 5p": {"electrons_per_atom": 3.1, "centre_eV": -2.83, "lower_mark_eV": -4.5, "upper_mark_eV": -1.1}, "Bi 6s": {"electrons_per_atom": 1.6, "centre_eV": -11.9, "lower_mark_eV": -12.1, "upper_mark_eV": -10.2}, "Bi 6p": {"electrons_per_atom": 3.5, "centre_eV": -3.77, "lower_mark_eV": -4.8, "upper_mark_eV": -1.8}}, "states_at_the_fermi_level_per_eV_per_atom": 0.66, "mean_states_per_eV_per_atom_in_ranges_from_the_fermi_level": {"−1.5 to 0 eV": 1.08, "−0.3 to 0 eV": 0.73, "0 to 0.3 eV": 0.74, "0 to 1.5 eV": 0.79}, "shares_at_the_fermi_level_percent": {"Zr 4d": 86, "Sn 5p": 4, "Bi 6p": 3, "the rest": 7}, "states_at_the_fermi_level_per_eV_per_atom_of_its_element": {"Zr 4d": 0.76, "Sn 5s": 0.011, "Sn 5p": 0.19, "Bi 6s": 0.01, "Bi 6p": 0.13}}, "structure": {"cell": {"a": 5.195, "b": 6.757, "c": 10.341}, "sites": [["Zr", "2a", 0, 0, 0], ["Zr", "2b", 0.5, 0, 0.2589], ["Zr", "4d", 0, 0.2305, 0.7269], ["Zr", "4e", 0.5, 0.2275, 0.5315], ["Sn", "2a", 0, 0, 0.4613], ["Bi", "2b", 0.5, 0, 0.7978]], "relaxed_in": "r²SCAN", "starting_structure": "a calculated one from the Alexandria database"}, "ground_state": {"method": "r²SCAN", "program": "our DFT code", "energy_above_hull_meV_per_atom": 36, "magnetic_order": "none"}, "notes_on_the_results": {"notes": ["Within 1.5 eV of the Fermi level the density of states, per eV and atom and averaged over about 0.1 eV, is highest (1.72) at −0.50 eV. It stays above half of that from −1.13 to −0.23 eV. Within 1.5 eV of the Fermi level it is lowest (0.52) at −1.35 eV."]}, "run_times": {"this_property": ["Our DFT code, r²SCAN single point with density of states (8 atoms, 7×7×7 k-mesh, 1,872-point k-mesh for the density of states): 48 s on 16 vCPUs (AMD EPYC)."]}}